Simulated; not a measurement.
{"formula": "Cu5V2O10", "space_group": "P2_1/c", "property": "magnetic ground state among collinear orders", "method": {"name": "r²SCAN+U (U = 3 eV on Cu and 1 eV on V)", "program": "dft", "known_error": "It can choose the wrong order, or give one to a crystal that really has none, and on three antiferromagnets of divalent Cu in our tests, r²SCAN with a U made the strongest coupling 1.3 to 1.9 times the measured one. Its competing phases and elements may have used one too. Put on one zero, their energies agreed within 0.13 meV per atom in nine of ten, but about one magnetic run in fifty ended in another state."}, "notes": ["The moments are spins alone, and a site's is that within a sphere whose radius is about 0.4 of its atom's shortest bond.", "A label such as Cu1 counts that element's sites, in the structure's order.", "In our tests on ten oxides and oxychlorides of divalent Cu, the gap in r²SCAN with a U missed measured ones by 0.4 eV on average, and was from 1.0 too narrow to 0.4 too wide."], "caution": "Some of these results are doubtful; see the notes after them.", "structure": {"cell": {"a": 8.383, "b": 6.127, "c": 16.156, "beta": 108.04}, "sites": [["Cu", "4e", 0.0367, 0.055, 0.0914], ["Cu", "4e", 0.0595, 0.5634, 0.1021], ["Cu", "4e", 0.1608, 0.1579, 0.7865], ["Cu", "4e", 0.2651, 0.2369, 0.982], ["Cu", "4e", 0.3693, 0.208, 0.6755], ["V", "4e", 0.2157, 0.6807, 0.8293], ["V", "4e", 0.4326, 0.6999, 0.6019], ["O", "4e", 0.0338, 0.2028, 0.9758], ["O", "4e", 0.0752, 0.6702, 0.7252], ["O", "4e", 0.1341, 0.2066, 0.6646], ["O", "4e", 0.1737, 0.0436, 0.3883], ["O", "4e", 0.1877, 0.5725, 0.3764], ["O", "4e", 0.2935, 0.5955, 0.1054], ["O", "4e", 0.3242, 0.0502, 0.0854], ["O", "4e", 0.4001, 0.1796, 0.8028], ["O", "4e", 0.4036, 0.6685, 0.817], ["O", "4e", 0.4904, 0.2476, 0.479]], "relaxed_in": "r²SCAN+U (U = 3 eV on Cu and 1 eV on V)", "starting_structure": "a measured one from the Crystallography Open Database"}, "values": {"magnetic_order": "antiferromagnetic", "kind_of_order_is_decided_in_this_method": true, "net_moment_μB_per_formula_unit": 0.0, "site_moments_μB": {"Cu1": [0.68, -0.68], "Cu2": [0.67, -0.67], "Cu3": [0.67, -0.67], "Cu4": [0.69, -0.69], "Cu5": [0.7, -0.7], "O1": [0.19, -0.19], "O2": [0.05, -0.05], "O3": [0.05, -0.05], "O4": [0.09, -0.09], "O6": [0.03, -0.03], "O7": [0.08, -0.08], "O8": [0.08, -0.08], "O9": [0.03, -0.03]}, "list_of_orders": [{"order": "the ground state's order (spins opposed in none of the Cu3–Cu5 pairs at 2.89 Å, none of the Cu2–Cu4 pairs at 2.91 Å, all of the Cu1–Cu1 pairs at 2.93 Å, none of the Cu1–Cu2 pairs at 3.01 Å, all at 3.83 Å and none of the Cu5–Cu5 pairs at 4.09 Å)", "energy_meV_per_magnetic_atom": -7.9}, {"order": "spins opposed in none of the Cu3–Cu5 pairs at 2.89 Å, none of the Cu2–Cu4 pairs at 2.91 Å, all of the Cu1–Cu1 pairs at 2.93 Å, none of the Cu1–Cu2 pairs at 3.01 Å, all at 3.83 Å and all of the Cu5–Cu5 pairs at 4.09 Å", "energy_meV_per_magnetic_atom": -7.9}, {"order": "spins opposed in none of the Cu3–Cu5 pairs at 2.89 Å, all of the Cu2–Cu4 pairs at 2.91 Å, none of the Cu1–Cu1 pairs at 2.93 Å, all of the Cu1–Cu2 pairs at 3.01 Å, all at 3.83 Å and all of the Cu5–Cu5 pairs at 4.09 Å", "energy_meV_per_magnetic_atom": -6.6}, {"order": "parallel spins", "energy_meV_per_magnetic_atom": 0}]}, "ground_state": {"method": "r²SCAN+U", "program": "dft", "energy_above_hull_meV_per_atom": 9}, "notes_on_the_results": {"notes": ["By their coarse meshes of k-points, the list's energies can be several meV off.", "Spins are parallel out to 2.88 Å, and opposed in all of the Cu1–Cu1 pairs at 2.90 Å and in none of the Cu2–Cu4 pairs at 2.91 Å. The pairs that O bridges at over 140° are Cu–O–Cu at 3.79 Å (144°), all opposed.", "This is the lowest state found from 69 collinear starts. The list's distances and energies, per Cu, are from rougher runs with fewer k-points, on the structure relaxed from parallel spins. With the two compared states relaxed and with the full k-points, this state lies 8.8 meV per Cu below parallel spins. The list leaves out further states, from −6.5 up.", "The electrons with a U may settle in several states, and this is the lowest that a search found in this cell."]}}